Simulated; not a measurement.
{"formula": "Li8PbO6", "space_group": "R-3", "property": "point defect", "of": {"defect": "N on O's site"}, "method": {"name": "HSE06 supercell at one k-point, with the atoms held where r²SCAN left them after a search in PBEsol, and corrected for its size", "program": "VASP 6.6.1, with our DFT code for the band gap and the permittivities, and pydefect 0.10.1 for the correction"}, "notes": ["Charges from +3 to −1 were calculated, in a supercell of 90 atoms whose images lie 9.9 Å apart. There, at one mean-value k-point, away from Γ, VASP relaxed 22 defect structures with PBEsol, and then, with r²SCAN, the best at each charge that the defect held. A relaxation stops, often at its first step in the second functional, once it is predicted to gain under 4 meV more in the first or 8 meV in the second, and that gain is counted. One that runs out of steps may have up to 50 meV left. The size correction (after Kumagai and Oba) uses a static permittivity of 11.9 to 12.2 by axis.", "In such a compound of Pb, HSE06's gap may be too wide as well as too narrow, and the levels' depths err with it.", "The remaining notes are on the crystal's structure and ground state.", "The gap in r²SCAN is typically 20 to 30% too narrow, by our tests."], "caution": "Some of these results are doubtful; see the notes after them.", "values": {"host_band_gap_eV": 4.08, "stable_charges": [3, 1, 0, -1], "further_charges_may_be_stable": true, "transition_levels": [{"charges": "+3/+1", "above_valence_band_eV": 1.07, "below_conduction_band_eV": 3.02}, {"charges": "+1/0", "above_valence_band_eV": 1.23, "below_conduction_band_eV": 2.85}, {"charges": "0/-1", "above_valence_band_eV": 2.42, "below_conduction_band_eV": 1.66}]}, "structure": {"cell": {"a": 5.521, "c": 15.626}, "sites": [["Li", "6c", 0, 0, 0.3491], ["Li", "18f", 0.0199, 0.3712, 0.8787], ["Pb", "3a", 0, 0, 0], ["O", "18f", 0.0083, 0.3559, 0.7507]], "relaxed_in": "r²SCAN", "starting_structure": "a measured one from the Crystallography Open Database"}, "ground_state": {"method": "r²SCAN", "program": "our DFT code", "energy_above_hull_meV_per_atom": 0, "magnetic_order": "none"}, "notes_on_the_results": {"notes": ["VASP then ran HSE06 on five of the defect's structures and on the perfect cell, with the atoms held. Those are the states that were stable in r²SCAN or might become so, and the hybrid hasn't tested any other charge. The valence-band top is the perfect cell's highest level, moved by r²SCAN's step from its k-point to the true top, and the gap of 4.1 eV is HSE06's by our DFT code. These values leave out spin–orbit coupling, which widens the ground state's gap by 0.02 eV.", "As the Fermi level rises through the gap, the defect's charge goes from +3 to +1, then 0, then −1. (+3/+1) lies 1.07 eV above the valence-band top and 3.02 eV below the conduction-band bottom. It takes more than one electron at once (negative U), and there the charge +2 lies 1.17 eV higher. (+1/0) lies 1.23 eV above the valence-band top and 2.85 eV below the conduction-band bottom. (0/−1) lies 2.42 eV above the valence-band top and 1.66 eV below the conduction-band bottom.", "Counting from the valence-band top, the study from r²SCAN's energies, in the same gap, has (+3/+1) at 0.82 eV; (+1/0) at 1.32 eV; (0/−1) at 2.50 eV.", "At a charge of −1, it has 6 Li at 1.89 to 2.22 Å and 1 Pb at 2.11 Å, where O had 5 Li at 1.87 to 2.12 Å and 1 Pb at 2.19 Å. At a charge of 0, with one unpaired electron and 83% of the atoms' spin on one N, it has 5 Li at 1.95 to 2.23 Å and 1 Pb at 2.19 Å, where O had 5 Li at 1.87 to 2.12 Å and 1 Pb at 2.19 Å. At a charge of +1, with two unpaired electrons and 81% of the atoms' spin on one N, it has 5 Li at 1.99 to 2.42 Å and 1 Pb at 2.32 Å, where O had 5 Li at 1.87 to 2.12 Å and 1 Pb at 2.19 Å. At a charge of +3, it has 2 O at 1.42 Å, 1 Li at 2.13 Å and 1 Pb at 2.17 Å, where O had 5 Li at 1.87 to 2.12 Å and 1 Pb at 2.19 Å (of which 4 Li are now 2.23 to 4.00 Å away), and lies 1.9 Å off the site.", "No charge more positive than +3 was calculated, though it may reach one, so a level may be missing. Each charge's spin was chosen at a k-point that splits degenerate levels, and in PBEsol unless another came close there, so a higher one may be the true one. Only the nearest neighbours are listed, so longer bonds may be left out."], "on_the_method": {"known_error": "Only two deep acceptors' levels were checked, which were 0.06 and 0.13 eV deeper than measured."}}, "run_times": {"this_property": ["Our DFT code, r²SCAN single point (15 atoms, 4×4×4 k-mesh): 6 s on 4 vCPUs (AMD EPYC).", "Our DFT code, HSE06 single point with band energies (15 atoms, 50 k-points, bands at 2 k-points): 29 s on 16 vCPUs (AMD EPYC).", "Our DFT code, r²SCAN single point with band energies (15 atoms, 196 k-points, bands at 4 k-points): 7 s on 4 vCPUs (AMD EPYC).", "Our DFT code, r²SCAN DFPT Γ-point phonons, permittivity and Born charges with their ground state (15 atoms, 4×4×4 k-mesh, further k-points of its own for the field's response): 15 s on 16 vCPUs (AMD EPYC).", "pydefect, finite-size charge corrections, 28 runs: 2 to 3 s each on 4 vCPUs, summing to 60 s.", "Its runs, timed or not, include those on the perfect crystal, and the semilocal search for the defect's structures."]}}